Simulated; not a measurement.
{"formula": "Sr2CaWO6", "space_group": "P2_1/c", "property": "the gap, split-off energies, and Rashba and valley splittings of an insulator", "method": {"name": "a study of the band edges with spin–orbit coupling, starting from the crystal as relaxed in r²SCAN", "program": "dft", "settings": {"functional": "r2SCAN"}, "run_in": "r²SCAN with spin–orbit coupling", "as_run": ["The DFT code calculated the crystal again in r²SCAN with spin–orbit coupling, self-consistently and with no atom moved."], "in_general": "The DFT code finds the band edges self-consistently with spin–orbit coupling, on the ground state's structure. A Rashba or other linear coefficient is half the slope at which the spins' branches part, from where time reversal joins them. In r²SCAN, split-off energies lie typically 5% under the measurements in Carrier and Wei (arXiv:cond-mat/0403409). One giant Rashba splitting matches Sakano's photoemission (arXiv:1205.3005). The gaps are too narrow. The DFT code gives the levels and spins. Our own scripts take their differences and slopes, and take the crystal field out of a split-off energy by Hopfield's model."}, "notes": ["The DFT code calculated the crystal again in r²SCAN with spin–orbit coupling, self-consistently and with no atom moved.", "The crystal has an inversion, which with time reversal keeps every level twofold, so no band's spins are split."], "values": {"band_gap_with_spin–orbit_coupling_in_r²SCAN_in_eV": 3.55, "split-off_energy_of_the_valence_edge_in_r²SCAN_in_eV": null, "spin_splitting_at_the_valence_edge_in_r²SCAN_in_meV": 0, "linear_coefficient_of_the_valence_edge's_spin_splitting_in_r²SCAN_in_eV_Å": 0, "share_of_Rashba's_pattern_in_the_valence_edge's_spins_in_r²SCAN_in_%": 0, "share_of_the_valence_edge's_spins_on_one_axis_in_r²SCAN_in_%": null, "overall_share_of_the_valence_edge's_spins_on_one_axis_in_r²SCAN_in_%": null, "split-off_energy_of_the_conduction_edge_in_r²SCAN_in_eV": null, "spin_splitting_at_the_conduction_edge_in_r²SCAN_in_meV": 0, "linear_coefficient_of_the_conduction_edge's_spin_splitting_in_r²SCAN_in_eV_Å": 0, "share_of_Rashba's_pattern_in_the_conduction_edge's_spins_in_r²SCAN_in_%": 0, "share_of_the_conduction_edge's_spins_on_one_axis_in_r²SCAN_in_%": null, "overall_share_of_the_conduction_edge's_spins_on_one_axis_in_r²SCAN_in_%": null, "valley_splitting_of_the_valence_edge_in_r²SCAN_in_meV": 0}, "structure": {"cell": {"a": 5.759, "b": 5.876, "c": 10.026, "beta": 125.22}, "sites": [["Sr", "4e", 0.2391, 0.0426, 0.7485], ["Ca", "2a", 0, 0, 0], ["W", "2d", 0.5, 0, 0.5], ["O", "4e", 0.1918, 0.1874, 0.4602], ["O", "4e", 0.2691, 0.7325, 0.4524], ["O", "4e", 0.3557, 0.0271, 0.2733]], "relaxed_in": "r²SCAN", "starting_structure": "a measured one from the Crystallography Open Database"}, "notes_on_the_results": {"notes": ["Band gap with the coupling: 3.55 eV, indirect, from a point near k = (0.04, 0.33, 0.21) to Γ, against 3.59 eV without it. At the conduction edge's k-point the direct gap is only 38 meV wider. Here k is in the reciprocal axes of the conventional cell.", "Without the coupling, neither edge is a threefold level that lies clear of the other bands, so no split-off energy is given."]}, "run_times": {"this_calculation": ["r²SCAN+SOC single point with band energies (20 atoms, 36 k-points, with a search for the band edges over many further k-points): 11 s on 16 vCPUs (AMD EPYC)."]}}